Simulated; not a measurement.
{"formula": "Ba3Rh2Ga4", "space_group": "C2/m", "property": "plasma frequency and Fermi velocity", "method": {"name": "r²SCAN", "program": "The DFT code and BoltzTraP2 26.3.1", "known_error": "In our tests on 28 metals, its plasma frequencies missed the measured ones by 13% in the median and were mostly too high, most of all in the magnets Fe and FeSn, at 1.7 and 2.6 times the measured."}, "notes": ["BoltzTraP2 interpolated the bands from 1822 irreducible k-points. The sums over the Fermi surface are at 300 K, without spin–orbit coupling. The plasma frequency is Drude's, unscreened. All electrons are taken to have one mean free path λ, which isn't calculated. Correlations that make electrons heavier are left out."], "values": {"plasma_frequency_eV": 2.57, "rms_fermi_velocity_1e5_m_per_s": 3.24, "resistivity_times_mean_free_path_1e-16_ohm_m2": 26.3, "lowest_plasma_frequency_eV": 1.85, "highest_plasma_frequency_eV": 3.06, "resistivity_times_mean_free_path_along_best_axis_1e-16_ohm_m2": 19.4, "resistivity_times_mean_free_path_along_worst_axis_1e-16_ohm_m2": 44.5}, "structure": {"cell": {"a": 12.315, "b": 4.557, "c": 8.662, "beta": 103.36}, "sites": [["Ba", "2a", 0, 0, 0], ["Ba", "4i", 0.3948, 0, 0.3129], ["Rh", "4i", 0.2966, 0, 0.6373], ["Ga", "4i", 0.1362, 0, 0.3976], ["Ga", "4i", 0.2776, 0, 0.9174]], "relaxed_in": "r²SCAN", "starting_structure": "a calculated one from the Alexandria database"}, "ground_state": {"method": "r²SCAN", "program": "dft", "energy_above_hull_meV_per_atom": 90, "magnetic_order": "none"}, "notes_on_the_results": {"notes": ["The plasma frequency is 3.06 eV at 15° from c, 2.65 along b and 1.85 at 15° from the normal to the bc plane, with a root mean square of 2.57. On their own k-mesh, these sums have 0.63 states per eV and atom at the Fermi level.", "The resistivity times λ is 19.4 × 10⁻¹⁶ Ω m² at 14° from c, 24.9 along b and 44.5 at 14° from the normal to the bc plane, with a harmonic mean of 26.3."]}, "run_times": {"this_property": ["r²SCAN single point with band energies, 7 runs (9 atoms, 200 k-points): from 10 s (bands at 88 k-points) to 46 s (bands at 1,822 k-points) on 16 vCPUs (AMD EPYC), summing to 2.5 min.", "BoltzTraP2, band interpolation and Boltzmann transport, 4 runs (9 atoms, 6 bands): from 3 s (88 irreducible k-points) to 18 s (1,822 irreducible k-points) on 4 vCPUs (AMD EPYC), summing to 28 s.", "Together these used 42 vCPU-minutes."]}}